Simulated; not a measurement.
{"formula": "SrBi2Ta2O9", "space_group": "Cmc2_1", "property": "a dopant's or impurity's charge states, levels and formation energy", "of": {"defect": "interstitial Mn"}, "series": ["Guests between the atoms in SrBi2Ta2O9 (Cmc2_1)", "Mn between the atoms in different crystals"], "results": {"r²SCAN": {"method": {"name": "r²SCAN supercell at one k-point, searched from several starting structures in PBEsol, corrected for its size, and set against HSE06's band edges", "program": "VASP 6.6.1 for the supercells and the alignment of the band edges, and our DFT code for the host's permittivities, gap in HSE06 and competing phases, with our own scripts for the search, the relaxations and the size correction", "known_error": "As it's run here, against 10 measured levels of interstitials (all in Si or Ge), this method was 0.08 eV off on average, or 7% of the gap (18% at worst), where guessing mid-gap is 27% off. Any that it didn't find in the gap (2) count as at its edge. That passed our mark. The tests of the method as it's run here weren't blind: the calculation, and our rules for which values count, were refined after results on those cases had been seen, though nothing was fitted to them. Formation energies were checked only for 8 interstitial 3d metals in Si, and were 0.43 eV (16%) from measured ones on average, and mostly too low.", "formation_energies": "They are VASP's, all lowered by 0.16 eV, which is our DFT code's difference from it on single points at a charge of +3, each with its own elements. That is because VASP's PAW files here are lighter. At a charge of +7 the shifted energy still lies about 0.30 eV above our DFT code's."}, "values": {"host_band_gap_in_HSE06_eV": 3.77, "stable_charges": [7, 6, 5, 4, 3, 2, 1, 0], "further_charges_may_be_stable": true, "transition_levels": [{"charges": "+7/+6", "above_valence_band_eV": 0.47, "below_conduction_band_eV": 3.3}, {"charges": "+6/+5", "above_valence_band_eV": 0.71, "below_conduction_band_eV": 3.05}, {"charges": "+5/+4", "above_valence_band_eV": 0.97, "below_conduction_band_eV": 2.8}, {"charges": "+4/+3", "above_valence_band_eV": 1.72, "below_conduction_band_eV": 2.05}, {"charges": "+3/+2", "above_valence_band_eV": 2.65, "below_conduction_band_eV": 1.11}, {"charges": "+2/+1", "above_valence_band_eV": 3.36, "below_conduction_band_eV": 0.4}, {"charges": "+1/0", "above_valence_band_eV": null, "below_conduction_band_eV": null}], "formation_energy_with_fermi_level_at_valence_band_top_eV": {"+7": -9.84, "+6": -9.37, "+5": -8.66, "+4": -7.69, "+3": -5.97, "+2": -3.32, "+1": 0.05, "0": null}, "formation_energy_with_fermi_level_in_mid_gap_eV": -0.32, "growth_for_these_energies": {"favours_the_defect": "most", "chemical_potentials_from_elements_at_0_K_eV": {"Mn": -2.02}, "in_equilibrium_with": ["elemental Bi", "solid Mn₃O₄", "solid SrTa₂O₆ from the Materials Project"]}, "unpaired_electrons": {"+7": 0, "+6": 1, "+5": 2, "+4": 3, "+3": 4, "+2": 3, "+1": 4}, "capture_of_a_carrier": {"charge_before": 4, "captures": "electron", "zero_phonon_line_eV": 2.05, "relaxation_energy_eV": 0.94, "mean_phonon_energy_meV": 77, "huang_rhys_factor": null, "classical_barrier_to_nonradiative_capture_eV": 0.33, "emission_peak_if_radiative_eV": 1.11, "emission_width_at_300_K_eV": 0.67}}, "bader_charges": {"method": "Bader's partition of r²SCAN's density in our DFT code, on VASP's structures and spins, in units of e. They are usually much smaller than formal charges.", "by_the_cell's_charge": {"+7": {"guest": 2.02, "nearest_neighbours": [{"element": "O", "count": 4, "mean_charge": -0.81, "in_the_perfect_crystal": -1.23}]}, "+6": {"guest": 2.02, "nearest_neighbours": [{"element": "O", "count": 5, "mean_charge": -0.98, "in_the_perfect_crystal": -1.23}]}, "+5": {"guest": 1.97, "nearest_neighbours": [{"element": "O", "count": 5, "mean_charge": -1.07, "in_the_perfect_crystal": -1.23}]}, "+4": {"guest": 1.88, "nearest_neighbours": [{"element": "O", "count": 5, "mean_charge": -1.16, "in_the_perfect_crystal": -1.23}]}, "+3": {"guest": 1.71, "nearest_neighbours": [{"element": "O", "count": 5, "mean_charge": -1.21, "in_the_perfect_crystal": -1.23}]}, "+2": {"guest": 1.56, "nearest_neighbours": [{"element": "O", "count": 5, "mean_charge": -1.21, "in_the_perfect_crystal": -1.23}]}, "+1": {"guest": 1.4, "nearest_neighbours": [{"element": "O", "count": 5, "mean_charge": -1.25, "in_the_perfect_crystal": -1.23}]}}}, "second_code": {"method": "Our DFT code repeated the stable states in r²SCAN as single points on VASP's structures and spins, with its own PAW files and its own energies of the elements. It then searched each for a lower electronic state, with the spin free and the atoms held. The structures, the band edges, any change in a larger supercell and any hydrogen-like estimate are taken from the first calculation, so those aren't checked.", "levels_above_valence_band": {"(+7/+6)": {"VASP_eV": 0.47, "dft_eV": 0.59, "difference_as_percent_of_the_gap": 3.2}, "(+6/+5)": {"VASP_eV": 0.71, "dft_eV": 0.75, "difference_as_percent_of_the_gap": 0.9}, "(+5/+4)": {"VASP_eV": 0.97, "dft_eV": 1.04, "difference_as_percent_of_the_gap": 2.0}, "(+4/+3)": {"VASP_eV": 1.72, "dft_eV": 1.8, "difference_as_percent_of_the_gap": 2.0}, "(+3/+2)": {"VASP_eV": 2.65, "dft_eV": 2.7, "difference_as_percent_of_the_gap": 1.2}, "(+2/+1)": {"VASP_eV": 3.36, "dft_eV": 3.4, "difference_as_percent_of_the_gap": 1.0}}, "formation_energy_from_the_elements_in_mid_gap": {"VASP_eV": -2.19, "dft_eV": -2.34, "difference_as_percent": -7.1}, "search_by_charge": {"+7": "It found no state more than 0.05 eV lower.", "+6": "It found no state more than 0.05 eV lower.", "+5": "It found no state more than 0.05 eV lower.", "+4": "It found no state more than 0.05 eV lower.", "+3": "It found no state more than 0.05 eV lower.", "+2": "It found no state more than 0.05 eV lower.", "+1": "It found no state more than 0.05 eV lower."}}, "g0w0": {"method": "Our DFT code ran G₀W₀ from r²SCAN, without spin–orbit coupling, on the host's own cell, with a k-mesh of 5×5×2, and on the defect's closed shells, with the supercell's 112 sites and one k-point. A closed shell's quasiparticle gives the level with the atoms held, and our own code corrects that for the cell's size, taking its charge as a point. VASP's energy of the relaxation that follows is added where an electron leaves, and subtracted where one arrives. A level that takes several electrons at once is the mean of its steps. These levels weren't converged in the cell's size or checked against measurements, and a d or f level can depend strongly on the functional from which G₀W₀ starts.", "host's_gap_eV": 4.11, "levels": {"(+7/+6)": {"r²SCAN's_level_as_percent_of_HSE06's_gap": 12, "doubt": "Our DFT code warned of this quasiparticle, or it mixes several of r²SCAN's orbitals.", "G₀W₀'s_level_above_its_valence_band_eV": 0.46, "as_percent_of_its_gap": 11, "steps": [{"from_charge": 7, "to_charge": 6, "G₀W₀'s_level_with_the_atoms_held_eV": 1.26, "r²SCAN's_relaxation_energy_eV": 0.8}]}}}}, "HSE06": {"method": {"name": "HSE06 supercell at one k-point, with the atoms relaxed from where r²SCAN left them after a search in PBEsol, and also from where the other hybrid did, and corrected for its size", "program": "Our DFT code, after the semilocal runs in VASP 6.6.1, with our own scripts for the search, the relaxations and the size correction", "known_error": "As it's run here, against 9 measured levels of interstitials (all in Si or Ge), this method was 0.13 eV off on average, or 12% of the gap (28% at worst), where guessing mid-gap is 26% off. Any that it didn't find in the gap (2) count as at its edge. That missed our pass mark, since it lacked over a fifth of the levels. It gave no value for 1 more. The tests of the method as it's run here weren't blind: the calculation, and our rules for which values count, were refined after results on those cases had been seen, though nothing was fitted to them."}, "values": {"host_band_gap_eV": 3.76, "stable_charges": [7, 5, 4, 3, 2, 1, 0], "further_charges_may_be_stable": true, "transition_levels": [{"charges": "+7/+5", "above_valence_band_eV": 0.34, "below_conduction_band_eV": 3.42}, {"charges": "+5/+4", "above_valence_band_eV": 0.49, "below_conduction_band_eV": 3.26}, {"charges": "+4/+3", "above_valence_band_eV": 1.39, "below_conduction_band_eV": 2.37}, {"charges": "+3/+2", "above_valence_band_eV": 2.88, "below_conduction_band_eV": 0.88}, {"charges": "+2/+1", "above_valence_band_eV": 3.02, "below_conduction_band_eV": 0.73}, {"charges": "+1/0", "above_valence_band_eV": null, "below_conduction_band_eV": null}], "capture_of_a_carrier": {"charge_before": 4, "captures": "electron", "zero_phonon_line_eV": 2.37, "relaxation_energy_eV": 1.24, "mean_phonon_energy_meV": 83, "huang_rhys_factor": null, "classical_barrier_to_nonradiative_capture_eV": 0.26, "emission_peak_if_radiative_eV": 1.13, "emission_width_at_300_K_eV": 0.79}}}, "DD-RSH-CAM": {"method": {"name": "DD-RSH-CAM supercell at one k-point, with the atoms relaxed from where r²SCAN left them after a search in PBEsol, and corrected for its size", "program": "Our DFT code, after the semilocal runs in VASP 6.6.1, with our own scripts for the search, the relaxations and the size correction", "known_error": "As it's run here, against 9 measured levels of interstitials (all in Si or Ge), this method was 0.23 eV off on average, or 20% of the gap (54% at worst), and mostly too high, where guessing mid-gap is 26% off. Any that it didn't find in the gap (2) count as at its edge. That missed our pass mark, since it lacked over a fifth of the levels. It gave no value for 1 more. The tests of the method as it's run here weren't blind: the calculation, and our rules for which values count, were refined after results on those cases had been seen, though nothing was fitted to them."}, "values": {"stable_charges": null, "transition_levels": null}}}, "agreement": "The functionals r²SCAN and HSE06 agree that this defect can turn positive (a donor level), but not on its charges: in r²SCAN it is stable at a charge of +7, +6, +5, +4, +3, +2, +1 and 0; in HSE06 at +7, +5, +4, +3, +2, +1 and 0. A level counts here however deep it is, and needn't dope the crystal. Further charges may be stable in each. The defect has no settled list of charges in DD-RSH-CAM. Of the levels that can be compared, (+5/+4) differs most: r²SCAN and HSE06 put it 26% and 13% of the way up their gaps, and differ by 13% of the gap. Levels that aren't settled in r²SCAN, HSE06 and DD-RSH-CAM are left out of this comparison, and may differ more. These results aren't independent: the hybrids start from r²SCAN's structures and spins, or from each other's, and try no other charge, and r²SCAN takes HSE06's band edges. At a charge of +7 their spins differ, with a net moment of 0 μB in r²SCAN and 2 μB in HSE06.", "formation_energy_from_the_elements_in_mid_gap": {"about": "The guest comes from its element at 0 K, and any atom that it replaces returns to its own, so no compound limits their chemical potentials. The Fermi level is in the middle of HSE06's gap, and each method has its own lowest charge there. The elements have r²SCAN's structures and magnetic orders in each method, but for weak moments and moves worth under 0.05 eV, and any change that r²SCAN found in a larger supercell is added in each. Unless it's noted otherwise, the r²SCAN and rev-vdW-DF2 values are VASP's, shifted by our DFT code's difference from it on single points in r²SCAN. The HSE06 value comes from the same code and supercells as its levels, with no dispersion forces. The rev-vdW-DF2 value comes from single points in VASP on r²SCAN's structures and spins, at each charge within 0.5 eV of the lowest in r²SCAN. HSE06's and rev-vdW-DF2's formation energies haven't been checked against measurements. HSE06's value rests on elemental Mn, and a hybrid is poorly suited to a magnetic metal.", "r²SCAN": {"program": "VASP, shifted towards our DFT code", "charge": 3, "energy_eV": -2.34}, "HSE06": {"program": "our DFT code", "charge": 3, "energy_eV": -2.48, "by_charge_with_fermi_level_at_valence_band_top_eV": {"+7": -10.67, "+5": -9.99, "+4": -9.5, "+3": -8.12, "+2": -5.24, "+1": -2.21}}, "rev-vdW-DF2": {"program": "VASP, shifted towards our DFT code", "charge": 3, "energy_eV": -1.7}, "agreement": {"on_the_sign": "they agree", "spread_eV": 0.78, "spread_as_percent_of_the_mean_size": 36}}, "explaining_quantities": {"about": "These are for the first supercell, and the charges that came out stable, except those whose energy is only an estimate. Each functional relaxes from the last one's structure, and stops once it's predicted to gain under 8 meV more (16 in r²SCAN, after its first step), so distances may be a few hundredths of an Å off its own minimum, or still the last one's. One k-point can split bonds that should be equal, by as much as 6% for a soft centre in a narrow gap, and so a splitting of that size doesn't show a real distortion. A guest's move off its site may be false too. Orbitals are Kohn–Sham ones at the supercell's one k-point, which misses the band edges, and count from that functional's own valence-band top with no correction for the cell's charge, so they aren't transition levels. The nearest atoms needn't all be bonded.", "host_band_edges_on_r²SCAN's_structure_with_the_mean_potentials_aligned": {"r²SCAN": {"valence_band_top_eV": 0.0, "conduction_band_bottom_eV": 2.92}, "HSE06": {"valence_band_top_eV": -0.57, "conduction_band_bottom_eV": 3.2}}, "host_static_permittivity_in_r²SCAN_principal_values": [65.8, 75.7, 85.4], "r²SCAN": {"moments_and_shares": "within VASP's atomic spheres", "by_charge": {"+7": {"nearest_atoms_Å": {"O": [1.6, 1.62, 1.63, 1.63]}, "largest_move_of_a_host_atom_Å": 1.23, "the_cell's_moment_μB": 0, "highest_filled_orbital": {"eV": -0.11, "percent_on_the_guest": 1}, "lowest_empty_orbital": {"eV": 0.53, "percent_on_the_guest": 57}}, "+6": {"nearest_atoms_Å": {"O": [1.62, 1.75, 1.77, 1.77, 1.81]}, "largest_move_of_a_host_atom_Å": 0.97, "the_cell's_moment_μB": 1, "moment_on_the_guest_μB": 1.22, "highest_filled_orbital": {"eV": -0.05, "percent_on_the_guest": 2}, "lowest_empty_orbital": {"eV": 0.72, "percent_on_the_guest": 49}}, "+5": {"nearest_atoms_Å": {"O": [1.67, 1.74, 1.77, 1.85, 1.9]}, "largest_move_of_a_host_atom_Å": 0.88, "the_cell's_moment_μB": 2, "moment_on_the_guest_μB": 1.9, "highest_filled_orbital": {"eV": 0.11, "percent_on_the_guest": 27}, "lowest_empty_orbital": {"eV": 1.07, "percent_on_the_guest": 55}}, "+4": {"nearest_atoms_Å": {"O": [1.78, 1.82, 1.85, 1.88, 1.9]}, "largest_move_of_a_host_atom_Å": 0.97, "the_cell's_moment_μB": 3, "moment_on_the_guest_μB": 2.67, "highest_filled_orbital": {"eV": 0.21, "percent_on_the_guest": 32}, "lowest_empty_orbital": {"eV": 1.69, "percent_on_the_guest": 52}}, "+3": {"nearest_atoms_Å": {"O": [1.87, 1.88, 1.9, 1.94, 1.98]}, "largest_move_of_a_host_atom_Å": 1.09, "the_cell's_moment_μB": 4, "moment_on_the_guest_μB": 3.4, "highest_filled_orbital": {"eV": 0.78, "percent_on_the_guest": 42}, "lowest_empty_orbital": {"eV": 2.72, "percent_on_the_guest": 32}}, "+2": {"nearest_atoms_Å": {"O": [1.86, 1.87, 1.91, 2.01, 2.13]}, "largest_move_of_a_host_atom_Å": 1.07, "the_cell's_moment_μB": 3, "moment_on_the_guest_μB": 3.07, "highest_filled_orbital": {"eV": 1.75, "percent_on_the_guest": 33}, "lowest_empty_orbital": {"eV": 3.27, "percent_on_the_guest": 0}}, "+1": {"nearest_atoms_Å": {"O": [1.98, 2.0, 2.04, 2.05, 2.25]}, "largest_move_of_a_host_atom_Å": 1.02, "the_cell's_moment_μB": 4, "moment_on_the_guest_μB": 3.96, "highest_filled_orbital": {"eV": 2.43, "percent_on_the_guest": 63}, "lowest_empty_orbital": {"eV": 3.22, "percent_on_the_guest": 0}}}}, "HSE06": {"moments_and_shares": "Hirshfeld's and Voronoi's, in our DFT code", "by_charge": {"+7": {"nearest_atoms_Å": {"O": [1.6, 1.65, 1.71, 1.72]}, "largest_move_of_a_host_atom_Å": 1.25, "the_cell's_moment_μB": 2, "moment_on_the_guest_μB": 1.69, "highest_filled_orbital": {"eV": -0.14, "percent_on_the_guest": 0}, "lowest_empty_orbital": {"eV": 1.53, "percent_on_the_guest": 15}}, "+5": {"nearest_atoms_Å": {"O": [1.65, 1.71, 1.75, 1.84, 1.89]}, "largest_move_of_a_host_atom_Å": 0.87, "the_cell's_moment_μB": 2, "moment_on_the_guest_μB": 1.92, "highest_filled_orbital": {"eV": -0.06, "percent_on_the_guest": 3}, "lowest_empty_orbital": {"eV": 2.17, "percent_on_the_guest": 46}}, "+4": {"nearest_atoms_Å": {"O": [1.76, 1.82, 1.83, 1.87, 1.87]}, "largest_move_of_a_host_atom_Å": 1.02, "the_cell's_moment_μB": 3, "moment_on_the_guest_μB": 2.68, "highest_filled_orbital": {"eV": 0.01, "percent_on_the_guest": 5}, "lowest_empty_orbital": {"eV": 2.81, "percent_on_the_guest": 50}}, "+3": {"nearest_atoms_Å": {"O": [1.87, 1.88, 1.89, 1.93, 2.04]}, "largest_move_of_a_host_atom_Å": 1.17, "the_cell's_moment_μB": 4, "moment_on_the_guest_μB": 3.52, "highest_filled_orbital": {"eV": 0.4, "percent_on_the_guest": 32}, "lowest_empty_orbital": {"eV": 4.13, "percent_on_the_guest": 18}}, "+2": {"nearest_atoms_Å": {"O": [1.86, 1.86, 1.9, 2.0, 2.17]}, "largest_move_of_a_host_atom_Å": 1.11, "the_cell's_moment_μB": 3, "moment_on_the_guest_μB": 3.15, "highest_filled_orbital": {"eV": 1.98, "percent_on_the_guest": 28}, "lowest_empty_orbital": {"eV": 4.14, "percent_on_the_guest": 0}}, "+1": {"nearest_atoms_Å": {"O": [1.99, 2.0, 2.05, 2.06, 2.31]}, "largest_move_of_a_host_atom_Å": 1.04, "the_cell's_moment_μB": 4, "moment_on_the_guest_μB": 4.08, "highest_filled_orbital": {"eV": 2.28, "percent_on_the_guest": 19}, "lowest_empty_orbital": {"eV": 4.09, "percent_on_the_guest": 0}}}}}, "structure": {"host": {"relaxed_in": "r²SCAN", "relaxed_by": "our DFT code", "cell": {"a": 25.143, "b": 5.553, "c": 5.558}, "sites": [["Sr", "4a", 0, 0.2478, 0], ["Bi", "8b", 0.1999, 0.2819, 0.0875], ["Ta", "8b", 0.0833, 0.2521, 0.4973], ["O", "4a", 0, 0.2068, 0.4833], ["O", "8b", 0.0675, 0.4914, 0.7453], ["O", "8b", 0.0836, 0.0127, 0.2263], ["O", "8b", 0.1567, 0.317, 0.4776], ["O", "8b", 0.2503, 0.0204, 0.2961]], "starting_structure": "a measured one from the Crystallography Open Database"}, "defect_in_r²SCAN": {"supercell_vectors_Å": [[0.0, 0.0, -11.117], [0.0, 11.105, -5.558], [12.571, -2.776, 0.0]], "the_16_nearest_atoms_from_the_guest_by_charge_Å": {"+7": [["O", 0.18, 1.15, -1.09], ["O", -0.88, 0.61, 1.22], ["O", -0.91, -1.18, -0.65], ["O", 1.41, -0.62, 0.54], ["O", -0.95, -2.05, 2.01], ["Bi", -2.66, -1.1, 1.04], ["Bi", 0.91, 3.01, 0.81], ["Bi", 0.93, -0.35, -3.12], ["Bi", 0.42, -3.45, 0.88], ["Ta", 3.57, -0.58, 0.28], ["O", 3.53, 0.84, -1.1], ["Bi", 0.48, -0.44, 3.75], ["O", 1.46, 2.02, 2.89], ["O", 1.57, 1.84, -3.01], ["O", -0.77, 3.73, -0.85], ["Bi", -2.1, 2.59, -2.1]], "+6": [["O", -1.58, 0.25, 0.27], ["O", 0.49, -1.22, 1.16], ["O", 0.06, -1.3, -1.2], ["O", 0.78, 1.21, 1.03], ["O", 0.47, 1.06, -1.4], ["Bi", 2.93, 0.45, 0.5], ["Bi", -0.77, -0.12, -3.01], ["Bi", -0.72, -3.03, 0.42], ["Bi", -0.65, 3.2, 0.43], ["Bi", -0.64, -0.16, 3.39], ["Ta", -3.7, 0.16, -0.04], ["O", -1.58, -2.39, 2.63], ["O", 3.04, 2.52, -0.16], ["Bi", 1.88, 2.58, -2.4], ["O", -3.43, 1.44, -1.52], ["O", 3.06, 0.5, 2.63]], "+5": [["O", -1.64, 0.23, 0.22], ["O", 0.52, -1.2, 1.15], ["O", 0.56, 1.02, -1.34], ["O", -0.07, -1.38, -1.24], ["O", 0.65, 1.33, 1.2], ["Bi", 2.75, 0.55, 0.57], ["Bi", -0.86, -0.18, -2.93], ["Bi", -0.77, -2.98, 0.4], ["Bi", -0.66, 3.15, 0.48], ["Bi", -0.69, -0.11, 3.36], ["Ta", -3.7, 0.19, -0.02], ["O", -1.65, -2.33, 2.68], ["O", 2.96, 2.59, -0.11], ["Bi", 1.84, 2.63, -2.41], ["O", 3.0, 0.56, 2.69], ["O", -3.51, 1.48, -1.52]], "+4": [["O", -1.77, -0.18, -0.08], ["O", 0.41, 1.28, 1.23], ["O", 0.35, -1.28, 1.29], ["O", 0.21, 1.24, -1.39], ["O", 0.21, -1.38, -1.3], ["Bi", 2.76, 0.17, 0.43], ["Bi", -0.88, -0.22, -2.88], ["Bi", -0.81, -2.92, 0.35], ["Bi", -0.78, 3.08, 0.34], ["Bi", -0.79, -0.25, 3.21], ["O", 2.9, 2.25, -0.19], ["Ta", -3.72, 0.05, -0.09], ["Bi", 1.71, 2.47, -2.41], ["O", 2.92, 0.4, 2.52], ["O", -1.78, -2.49, 2.62], ["O", 2.84, 0.35, -2.95]], "+3": [["O", 0.22, -1.32, 1.31], ["O", 0.16, 1.33, 1.31], ["O", 0.12, 1.27, -1.41], ["O", 0.14, -1.4, -1.34], ["O", -1.96, -0.22, -0.17], ["Bi", 2.71, 0.14, 0.23], ["Bi", -1.02, -0.23, -2.85], ["Bi", -0.97, -2.88, 0.31], ["Bi", -0.96, 3.02, 0.27], ["Bi", -0.95, -0.25, 3.1], ["O", 2.73, 2.26, -0.27], ["O", 2.76, 0.37, 2.36], ["Ta", -3.83, 0.01, -0.17], ["Bi", 1.56, 2.49, -2.48], ["O", 2.68, 0.34, -2.98], ["O", -1.96, -2.53, 2.53]], "+2": [["O", -0.03, 1.32, 1.31], ["O", 0.08, -1.35, 1.29], ["O", 0.0, 1.25, -1.44], ["O", 0.12, -1.46, -1.38], ["O", -2.06, -0.4, -0.38], ["Bi", 2.57, 0.03, -0.05], ["Bi", -1.12, -0.31, -2.83], ["Bi", -1.07, -2.87, 0.21], ["Bi", -1.1, 2.98, 0.17], ["Bi", -1.09, -0.32, 3.03], ["O", 2.65, 2.19, -0.4], ["O", 2.69, 0.27, 2.17], ["Bi", 1.45, 2.46, -2.56], ["Ta", -3.91, -0.08, -0.28], ["O", 2.6, 0.26, -2.96], ["Bi", 1.44, 2.47, 2.92]], "+1": [["O", -0.07, -1.23, -1.55], ["O", -0.22, 1.49, 1.32], ["O", -0.02, -1.44, 1.44], ["O", 1.97, 0.46, -0.33], ["O", -0.16, 1.64, -1.53], ["Bi", -2.58, 0.04, -0.11], ["Bi", 0.97, 2.91, 0.18], ["Bi", 1.0, 0.35, -2.91], ["Bi", 1.02, -2.98, 0.14], ["Bi", 0.97, 0.37, 2.98], ["O", -2.76, -0.2, 2.11], ["O", -2.73, -2.15, -0.43], ["Ta", 3.84, 0.14, -0.31], ["Bi", -1.51, -2.42, -2.63], ["Bi", -1.45, -2.46, 2.78], ["O", -2.69, -0.2, -3.0]]}}}, "notes": {"on all the methods": ["Charges from +7 to +1 were calculated, in a supercell of 112 atoms whose images lie 11.1 Å apart. There, at one mean-value k-point, away from Γ, VASP relaxed 213 defect structures with PBEsol, and then, with r²SCAN, the best at each charge that the defect held. A relaxation stops, often at its first step in the second functional, once it is predicted to gain under 4 meV more in the first or 8 meV in the second (16 after its first step), and that gain is counted. One that runs out of steps may have up to 50 meV left. The size correction (after Kumagai and Oba) uses a static permittivity of 66 to 85 by axis. Of the structures in PBEsol, 84 began from random places, at charges of +7, +6, +5, +4, +3, +2 and +1, and six of these came to no usable end. Where PBEsol left other forms near the best there, the lowest few were relaxed in r²SCAN too. Last, seven in PBEsol began from the best structure of a nearby charge. That stage, with its finds carried to nearby charges, lowered the first supercell's own state by 0.87 eV at +1.", "With r²SCAN, VASP also ran the states that are stable or nearly so in a larger supercell, of 252 atoms whose images lie 15.1 Å apart, but not every run there finished and came to rest. So they all keep the first cell's energies.", "Only its likeliest places and some random ones were calculated, so a lower one may have been missed.", "A guest that takes a host atom's site, and leaves that atom between the others, can count as this defect too, but the search often misses such forms. The values aren't compared with those of the two as separate defects, which may cost less.", "Every value leaves out spin–orbit coupling, which in r²SCAN narrows the host's gap by 0.02 eV (1%).", "The host was relaxed with its symmetry kept. On a coarser k-mesh that both codes took, VASP's gap with the supercell's PAW files differs from our DFT code's in HSE06 by −0.061 eV (−1.6%), and in DD-RSH-CAM by −0.062 eV (−1.4%). The conduction-band bottom is set by our DFT code's gap, so depths below it from VASP's cells would change by as much against VASP's own.", "DD-RSH-CAM's share of exact exchange comes from the electronic permittivity in r²SCAN, and wasn't made self-consistent. Fitted to the screening in the random-phase approximation on r²SCAN's bands, its inverse range is 1.40 Å⁻¹.", "The search can still miss a lower structure. In 91 settled defects of a random sample, twelve further random starting structures at each charge that they held lowered the least energy at some Fermi level by over 0.1 eV in 11, in r²SCAN's first supercell. The median of those falls was 0.4 eV (17% of the gap), and the largest 1.9 eV. Counting unstable charges too, 27 of 424 states fell by over 0.1 eV. This record's values include no such further random structures.", "To scale any error here, 0.1 eV is 2.7% of this crystal's gap in HSE06. The tests and other runs of ours that the methods' notes cite mostly used earlier builds of the programs."], "on r²SCAN": ["Aligned by the mean electrostatic potential, HSE06's valence-band top lies 0.57 eV below r²SCAN's, and its conduction-band bottom 0.28 eV above r²SCAN's, whose gap is 2.92 eV with the supercell's settings. Unless it is said below, a deep level stays put while those edges move, so its depth changes by that edge's shift.", "The level (+1/0) isn't given: a further electron may well be held like the one before it, but this method can't show how deeply. It isn't known whether the defect can turn negative.", "At a charge of +3, with four unpaired electrons and 89% of the atoms' spin on one Mn, it has 5 O at 1.87 to 1.98 Å, and one Bi atom has moved 1.1 Å away from it. At a charge of +2, with three unpaired electrons and 87% of the atoms' spin on one Mn, it has 5 O at 1.86 to 2.13 Å, and one Bi atom has moved 1.1 Å away from it. At a charge of +4, with three unpaired electrons and 92% of the atoms' spin on one Mn, it has 5 O at 1.78 to 1.90 Å, and one Bi atom has moved 1.0 Å away from it. At a charge of +1, with four unpaired electrons and 86% of the atoms' spin on one Mn, it has 5 O at 1.98 to 2.25 Å, and one Bi atom has moved 1.0 Å away from it. At a charge of +5, with two unpaired electrons and 88% of the atoms' spin on one Mn, it has 5 O at 1.67 to 1.90 Å, and 2 Bi atoms have moved 0.7 to 0.9 Å away from it.", "From its element at 0 K, whatever else that would form, it costs 2.02 eV less.", "At a charge of +4 the defect can capture an electron from the conduction-band bottom, which frees 2.05 eV. The atoms then move, by 4.6 amu^½ Å in mass-weighted distance, and give 0.94 eV to phonons, so the emission peaks at 1.11 eV. Of that relaxation, 0.24 eV is the correction for the cell's size, mostly for the ions' polarisation beyond it. The motion and its forces are only those within the cell. By the forces that set off that motion, the phonons' mean energy is 77 meV. That makes the band 0.63 eV wide at half its height in the cold, and 0.67 eV at 300 K. The two states' parabolas cross 0.33 eV up, which is the classical barrier to capture without light. Any error in HSE06's gap passes into these energies. Stiff modes rule the phonons' mean energy, and far softer ones the atoms' motion, so that Huang–Rhys factor can't be trusted. This isn't the light of a transition within Mn's own d or f shells, which wasn't calculated. In our tests of an earlier version of this method in GaN, emission peaks were 0.15 to 0.9 eV too low, or 4 to 26% of its gap.", "At a charge of +5 and +1 at least one starting structure didn't settle, or moved atoms too far out for this cell, and is left out. Where Mn has a partly filled d or f shell, its levels are less sure, since r²SCAN misplaces such a shell. At a charge of +7 the correction for the cell's size is 1.6 eV. It takes the charge as a point, and hasn't been tested here at so high a charge, so what rests on that state is less sure than usual.", "These numbers aren't settled, and are only for information. With the Fermi level at the valence-band top, the formation energy came out at 3.81 eV or less at a charge of 0. A bound isn't a run's energy, but that of the next charge with a weakly bound carrier added.", "O₂ is taken as no richer than at 1000 K and 1 bar, and all else is at 0 K. With the Fermi level less than 1.99 eV above the valence-band top its energy is below zero, so it would form until it had pushed the Fermi level back.", "The size correction reaches 1.6 eV, so the energy at a charge of +7 is less sure. The level (+7/+6) lies inside r²SCAN's own valence band, and would leave the gap if it moved with that edge to HSE06's. By this method, the last hole at a charge of +7 and +6 is bound hardly more deeply, if at all, than one that traps itself in the perfect crystal, which gains 0.61 eV with its self-interaction avoided. So it may belong or pass to the host, and those charges may not be stable. Its structure at a charge of +7 and +6 isn't described here, and may differ by bonds that are broken or made. In such a compound of Bi and Ta, HSE06's gap may be too wide as well as too narrow, and the levels' depths err with it. The edges' error also passes into the formation energies of charged states, and of those with a shallow or localised carrier.", "The chemical potentials rest on energies at 0 K in r²SCAN, by our DFT code, of the elements, the host and any competing phases, each relaxed within its symmetry and searched for lower magnetic states in small cells. Those phases were picked from lists of known and predicted crystals by earlier calculations and learned potentials' estimates, so one may have been missed. Unmeasured cells that seem to be only the host with a little of the guest weren't counted.", "Only the nearest neighbours are listed, so longer bonds may be left out."], "on HSE06": ["Our DFT code then relaxed the perfect cell and nine of the defect's structures in HSE06, on the same lattice. The perfect cell's atoms moved by up to 0.07 Å, which gained 0.29 eV, and the defect's structures were given the same moves beforehand. The valence-band top and the gap of 3.76 eV are HSE06's by our DFT code for the crystal's own cell, whose atoms were relaxed likewise, but on a k-mesh and with its symmetry kept. That narrowed the gap by 0.01 eV.", "At each structure's end our DFT code searched for a lower electronic state, with the net spin free. The atoms were held in that search, so it can miss a state that is lower only once they have moved. For the states that count it found none more than 0.03 eV lower.", "At a charge of +7 the defect was also relaxed from the structure and spin that it has in DD-RSH-CAM, which gave the state that counts, whose gain on relaxing is from there. At a charge of +4 the defect was also relaxed from the structure and spin that it has in DD-RSH-CAM, which gave the state that counts, whose gain on relaxing is from there.", "As the Fermi level rises through the gap, the defect's charge goes from +7 to +5, then +4, then +3, then +2, then +1, then 0. (+7/+5) lies 0.34 eV above the valence-band top and 3.42 eV below the conduction-band bottom. It takes more than one electron at once (negative U), and there the charge +6 lies 0.23 eV higher. (+5/+4) lies 0.49 eV above the valence-band top and 3.26 eV below the conduction-band bottom. (+4/+3) lies 1.39 eV above the valence-band top and 2.37 eV below the conduction-band bottom. (+3/+2) lies 2.88 eV above the valence-band top and 0.88 eV below the conduction-band bottom. (+2/+1) lies 3.02 eV above the valence-band top and 0.73 eV below the conduction-band bottom. (+1/0) isn't settled: at a charge of 0, a further electron may well be held like the one before it, but this method can't show by how much. It isn't known whether the defect can turn negative.", "Counting from the valence-band top, the study from r²SCAN's energies, in HSE06's gap of 3.77 eV on r²SCAN's structure, has (+7/+6) at 0.47 eV; (+6/+5) at 0.71 eV; (+5/+4) at 0.97 eV; (+4/+3) at 1.72 eV; (+3/+2) at 2.65 eV; (+2/+1) at 3.36 eV; (+1/0) not settled.", "At a charge of +3, with four unpaired electrons and 88% of the atoms' spin on one Mn, it has 5 O at 1.87 to 2.04 Å, and one Bi atom has moved 1.2 Å away from it. At a charge of +4, with three unpaired electrons and 89% of the atoms' spin on one Mn, it has 5 O at 1.76 to 1.87 Å, and one Bi atom has moved 1.0 Å away from it. At a charge of +2, with three unpaired electrons and 83% of the atoms' spin on one Mn, it has 5 O at 1.86 to 2.17 Å, and one Bi atom has moved 1.1 Å away from it. At a charge of +5, with two unpaired electrons and 87% of the atoms' spin on one Mn, it has 5 O at 1.65 to 1.89 Å, and 2 Bi atoms have moved 0.7 to 0.9 Å away from it. At a charge of +1, with four unpaired electrons and 82% of the atoms' spin on one Mn, it has 5 O at 1.99 to 2.31 Å, and one Bi atom has moved 1.0 Å away from it.", "The defect's own relaxation in HSE06 gained 0.29 eV at +7, 0.30 eV at +6, 0.27 eV at +5, 0.13 eV at +4, 0.22 eV at +3, 0.10 eV at +2 and 0.08 eV at +1.", "At a charge of +4 the defect can capture an electron from the conduction-band bottom, which frees 2.37 eV. The atoms then move, by 6.1 amu^½ Å in mass-weighted distance, and give 1.24 eV to phonons, so the emission peaks at 1.13 eV. Of that relaxation, 0.24 eV is the correction for the cell's size, mostly for the ions' polarisation beyond it. The motion and its forces are only those within the cell. By the forces that set off that motion, the phonons' mean energy is 83 meV. That makes the band 0.76 eV wide at half its height in the cold, and 0.79 eV at 300 K. The two states' parabolas cross 0.26 eV up, which is the classical barrier to capture without light. Any error in HSE06's gap passes into these energies. Stiff modes rule the phonons' mean energy, and far softer ones the atoms' motion, so that Huang–Rhys factor can't be trusted. This isn't the light of a transition within Mn's own d or f shells, which wasn't calculated. This hybrid's light, as it's calculated here, wasn't checked against measurement.", "At a charge of +5 and +1 at least one starting structure didn't settle, or moved atoms too far out for this cell, and is left out. Where Mn has a partly filled d or f shell, its levels are less sure, since its starting structures and spins come from semilocal functionals, and a hybrid too can misplace such a shell. At a charge of +7 the correction for the cell's size is 0.7 eV. It takes the charge as a point, and hasn't been tested here at so high a charge, so what rests on that state is less sure than usual.", "The charge +2 is stable by only 0.07 eV, which is within this method's error, so it may not be stable at all. In the study in r²SCAN, the last hole at a charge of +7 is bound hardly more deeply, if at all, than one that traps itself in the perfect crystal, which gains 0.61 eV with its self-interaction avoided. So it may belong or pass to the host, and that charge may not be stable. In such a compound of Bi and Ta, HSE06's gap may be too wide as well as too narrow, and the levels' depths err with it.", "Only the nearest neighbours are listed, so longer bonds may be left out."], "on DD-RSH-CAM": ["Our DFT code then relaxed the perfect cell and seven of the defect's structures in DD-RSH-CAM, on the same lattice. The perfect cell's atoms moved by up to 0.13 Å, which gained 1.07 eV, and the defect's structures were given the same moves beforehand. The valence-band top and the gap of 4.43 eV are DD-RSH-CAM's by our DFT code for the crystal's own cell, whose atoms were relaxed likewise, but on a k-mesh and with its symmetry kept. That narrowed the gap by 0.03 eV. DD-RSH-CAM's share of exact exchange falls from 100% at short range to 19% at long range, which is the inverse of the crystal's electronic permittivity, and is half way between at 0.3 Å. Where a band edge is made of d levels whose shell isn't full, DD-RSH-CAM's gap can be far too wide: by 1 to 3 eV in the monoxides from MnO to NiO (Liu et al., 2020, J. Phys.: Condens. Matter 32, 015502). In our tests it is 0.7 eV too wide in TiO₂, whose shell is empty, and in LiCoO₂, whose cobalt has no moment, it is 6.5 eV where HSE06 gives 4.2.", "At each structure's end our DFT code searched for a lower electronic state, with the net spin free. The atoms were held in that search, so it can miss a state that is lower only once they have moved. At a charge of +7 the state that counts is that search's, with two unpaired electrons, and lies 1.17 eV below the state with no net spin from which the search began, which is part of its gain on relaxing.", "Its levels in DD-RSH-CAM aren't settled, since not every run finished soundly.", "Counting from the valence-band top, the study from r²SCAN's energies, in HSE06's gap of 3.8 eV, has (+7/+6) at 0.47 eV; (+6/+5) at 0.71 eV; (+5/+4) at 0.97 eV; (+4/+3) at 1.72 eV; (+3/+2) at 2.65 eV; (+2/+1) at 3.36 eV; (+1/0) not settled. That puts (+7/+6) 3.30 eV, (+6/+5) 3.05 eV, (+5/+4) 2.80 eV, (+4/+3) 2.05 eV, (+3/+2) 1.11 eV and (+2/+1) 0.40 eV below HSE06's conduction-band bottom.", "These further numbers aren't settled. By DD-RSH-CAM's own states, at +7, +4, +3, +2 and +1, (+7/+4) lies 0.48 eV above the valence-band top, (+4/+3) lies 1.13 eV above the valence-band top and (+3/+1) lies 1.18 eV below the conduction-band bottom."]}, "run_times": ["HSE06 single point, with a search for lower states, in our DFT code (112 atoms): 26 s on one H200.", "HSE06 relaxation, with a search for lower states, in our DFT code (112 atoms): 28 s on one H100.", "HSE06 band edges of the host in our DFT code (28 atoms): 61 s on 16 vCPUs (AMD EPYC).", "HSE06 relaxation of the host's own cell in our DFT code (28 atoms): 318 s on 8 vCPUs (AMD EPYC).", "HSE06 band edges of the host in our DFT code (28 atoms): 111 s on 8 vCPUs (AMD EPYC).", "HSE06 relaxation, with a search for lower states, in our DFT code, 9 runs (113 atoms): 2,843 to 5,951 s each on 8 vCPUs (AMD EPYC, Intel Xeon).", "DD-RSH-CAM single point, with a search for lower states, in our DFT code (112 atoms): 41 s on one H200.", "DD-RSH-CAM relaxation, with a search for lower states, in our DFT code (112 atoms): 42 s on one H100.", "DD-RSH-CAM band edges of the host in our DFT code (28 atoms): 129 s on 16 vCPUs (AMD EPYC).", "DD-RSH-CAM relaxation of the host's own cell in our DFT code (28 atoms): 524 s on 8 vCPUs (AMD EPYC).", "DD-RSH-CAM band edges of the host in our DFT code (28 atoms): 783 s on 8 vCPUs (Intel Xeon).", "DD-RSH-CAM relaxation, with a search for lower states, in our DFT code, 6 runs (112 to 113 atoms): 4,612 to 14,630 s each on 8 vCPUs (AMD EPYC, Intel Xeon).", "DD-RSH-CAM relaxation, with a search for lower states, in our DFT code, which ended unfinished, 2 runs: 21,673 to 21,691 s each on 8 vCPUs (AMD EPYC, Intel Xeon).", "HSE06 single point, with a search for lower states, in our DFT code (113 atoms): 1,735 s on 8 vCPUs (Intel Xeon).", "HSE06 single point of a reference in our DFT code (29 atoms): 1,838 s on 8 vCPUs (AMD EPYC).", "r²SCAN single point, with a search for lower states, in our DFT code, 8 runs (112 to 113 atoms): 124 to 305 s each on 8 vCPUs (AMD EPYC, Intel Xeon).", "r²SCAN single point of a reference in our DFT code (29 atoms): 104 s on 8 vCPUs (AMD EPYC).", "G₀W₀ of the host in our DFT code (28 atoms): 226 s on 16 vCPUs (AMD EPYC).", "G₀W₀ of a doped supercell in our DFT code (113 atoms): 206 s on 16 vCPUs (AMD EPYC)."]}